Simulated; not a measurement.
{"formula": "SrLaNiRuO6", "space_group": "Pc", "property": "magnetic ground state among collinear orders", "method": {"name": "r²SCAN+U (U = 2.4 eV on Ni)", "program": "dft", "known_error": "On oxides and halides with a U in our tests, it told rightly whether a magnet has a net moment or is an antiferromagnet in 158 of 184, missed measured ordered moments by 0.3 μB on average, and gave an order to 10 of 11 that really have none. Its competing phases and elements may have used one too. Put on one zero, their energies agreed within 0.13 meV per atom in nine of ten, but about one magnetic run in fifty ended in another state."}, "notes": ["The moments are spins alone, and a site's is that within a sphere whose radius is about 0.4 of its atom's shortest bond. That holds only a third to three quarters of a 4d or 5d ion's spin.", "A label such as O1 counts that element's sites, in the structure's order."], "caution": "Some of these results are doubtful; see the notes after them.", "values": {"magnetic_order": "antiferromagnetic", "kind_of_order_is_decided_in_this_method": true, "net_moment_μB_per_formula_unit": 0.0, "site_moments_μB": {"Ni": [1.68, -1.68], "Ru": [1.56, -1.56], "O1": [0.1, -0.1], "O2": [0.15, -0.15], "O3": [0.1, -0.1], "O4": [0.16, -0.16], "O5": [0.15, -0.15], "O6": [0.14, -0.14]}, "list_of_orders": [{"order": "the ground state's order (spins opposed in half of the Ni–Ru pairs at 3.93 Å, none at 3.95 Å and half of the Ru–Ru pairs at 5.56 Å)", "energy_meV_per_magnetic_atom": -15.9}, {"order": "spins opposed in half of the Ni–Ru pairs at 3.93 Å, half at 3.95 Å and half of the Ru–Ru pairs at 5.56 Å", "energy_meV_per_magnetic_atom": -9.8}, {"order": "spins opposed in all of the Ni–Ru pairs at 3.93 Å, none at 3.95 Å and half of the Ru–Ru pairs at 5.56 Å", "energy_meV_per_magnetic_atom": -8.3}, {"order": "parallel spins", "energy_meV_per_magnetic_atom": 0}, {"order": "Ni opposed to Ru (spins opposed in all of the Ni–Ru pairs at 3.93 Å, all at 3.95 Å and none of the Ru–Ru pairs at 5.56 Å)", "energy_meV_per_magnetic_atom": 18.2}]}, "structure": {"cell": {"a": 5.558, "b": 5.57, "c": 9.639, "beta": 125.3}, "sites": [["Sr", "2a", 0, 0.2232, 0], ["La", "2a", 0.488, 0.2863, 0.4989], ["Ni", "2a", 0.2438, 0.2465, 0.7498], ["Ru", "2a", 0.7447, 0.2473, 0.2499], ["O", "2a", 0.0657, 0.044, 0.2889], ["O", "2a", 0.4433, 0.4654, 0.2195], ["O", "2a", 0.5051, 0.0336, 0.7123], ["O", "2a", 0.56, 0.2624, 0.0064], ["O", "2a", 0.9174, 0.2407, 0.494], ["O", "2a", 0.9932, 0.478, 0.7823]], "relaxed_in": "r²SCAN+U (U = 2.4 eV on Ni)", "starting_structure": "a calculated one from the Materials Project"}, "ground_state": {"method": "r²SCAN+U", "program": "dft", "energy_above_hull_meV_per_atom": 0}, "notes_on_the_results": {"notes": ["By their coarse meshes of k-points, the list's energies can be several meV off.", "Spins are opposed in all of the Ni–Ru pairs at 3.91 Å and in none at 3.93 Å. The spins form (010) layers 2.8 Å apart, two up and two down. The pairs that O bridges at over 140° are Ni–O–Ru at 3.91 Å (155°), all opposed; and Ni–O–Ru at 3.93 Å (157 to 160°) and 3.96 Å (161°), all parallel.", "This is the lowest state found from 19 collinear starts. The list's distances and energies, per Ni or Ru atom, are from rougher runs with fewer k-points, on the structure relaxed from parallel spins. With the two compared states relaxed and with the full k-points, this state lies 18.9 meV per Ni or Ru atom below parallel spins. The list leaves out further states, from −7.0 up.", "The crystal has moments on Ru, which has no U, and in our tests on such compounds the gap in r²SCAN+U was typically a third of HSE06's.", "The ground state leaves out spin–orbit coupling, which is strong on Ru, and can change or remove the moments, and with them the order and any gap."]}}